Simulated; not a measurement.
{"formula": "Pt2CuSn", "space_group": "Pmmn", "property": "plasma frequency and Fermi velocity", "method": {"name": "r²SCAN", "program": "The DFT code and BoltzTraP2 26.3.1", "known_error": "In our tests on 28 metals, its plasma frequencies missed the measured ones by 13% in the median and were mostly too high, most of all in the magnets Fe and FeSn, at 1.7 and 2.6 times the measured."}, "notes": ["BoltzTraP2 interpolated the bands from 1790 irreducible k-points. The sums over the Fermi surface are at 300 K, without spin–orbit coupling. The plasma frequency is Drude's, unscreened. All electrons are taken to have one mean free path λ, which isn't calculated. Correlations that make electrons heavier are left out."], "caution": "The crystal's structure or ground state is in some doubt; see the notes after the results.", "values": {"plasma_frequency_eV": 7.0, "rms_fermi_velocity_1e5_m_per_s": 9.98, "resistivity_times_mean_free_path_1e-16_ohm_m2": 10.2, "lowest_plasma_frequency_eV": 5.46, "highest_plasma_frequency_eV": 8.01, "resistivity_times_mean_free_path_along_best_axis_1e-16_ohm_m2": 7.62, "resistivity_times_mean_free_path_along_worst_axis_1e-16_ohm_m2": 17.1}, "structure": {"origin_choice": 2, "cell": {"a": 4.617, "b": 5.647, "c": 4.782}, "sites": [["Pt", "4e", 0.25, 0.4998, 0.2007], ["Cu", "2a", 0.25, 0.25, 0.7125], ["Sn", "2b", 0.25, 0.75, 0.6944]], "relaxed_in": "r²SCAN", "starting_structure": "a calculated one from the Alexandria database"}, "ground_state": {"method": "r²SCAN", "program": "dft", "energy_above_hull_meV_per_atom": 55, "magnetic_order": "none"}, "notes_on_the_results": {"notes": ["The plasma frequency is 8.01 eV along a, 7.28 along c and 5.46 along b, with a root mean square of 7.00. On their own k-mesh, these sums have 0.29 states per eV and atom at the Fermi level.", "The resistivity times λ is 7.62 × 10⁻¹⁶ Ω m² along a, 9.49 along c and 17.1 along b, with a harmonic mean of 10.2.", "The remaining notes are on the crystal's structure and ground state.", "Another structure of this formula, one from Alexandria in space group I4/mmm, lies 12 meV per atom below the crystal."]}, "run_times": {"this_property": ["r²SCAN single point with band energies (8 atoms, 360 k-points, bands at 112 k-points): 21 s on 4 vCPUs (AMD EPYC).", "r²SCAN single point with band energies, 7 runs (8 atoms, 360 k-points): from 7 s (bands at 280 k-points) to 27 s (bands at 320 k-points) on 16 vCPUs, summing to 97 s.", "BoltzTraP2, band interpolation and Boltzmann transport, 4 runs (8 atoms, 6 bands): from 11 s (280 irreducible k-points) to 22 s (1,790 irreducible k-points) on 4 vCPUs (Intel Xeon), summing to 57 s.", "Together these used 31 vCPU-minutes."]}}